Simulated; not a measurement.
{"formula": "Sc2RhCuIn4", "space_group": "Amm2", "property": "orbital make-up of the electronic states", "method": {"name": "r²SCAN, with Löwdin's projections of the states", "program": "our DFT code", "known_error": "In our tests on 61 crystals, our DFT code and VASP agreed within 0.05 eV on a centre and 1 point on a share nine times in ten, but another choice of orbitals often changes a share by 10 to 60% of itself, and typically moves a centre by 0.1 eV, or by 0.3 for an early metal's d and 0.7 for a metal's p."}, "notes": ["Our DFT code projects the states on free atoms' orbitals, made orthogonal by Löwdin's method, and our own script averages over energy, so counts and shares are approximate.", "A shell's centre is the mean energy of the middle 80% of its filled states, over all its element's atoms, and its marks are the means around their 10% and 90% points. Its count includes its share of the bonds, so a formally empty shell has one too.", "Energies are from the Fermi level, and states are counted down to −12 eV, or −17 for Sc 3d, In 5s and In 5p. A shell may have gaps between its marks, so its centre is a mean and needn't be a level. Weight in a distant band can pull a mark far out, and the centre too.", "Densities of states are of both spins, and are converged to about 5%, except beside narrow peaks and in dips. Those at the Fermi level are averaged over about 0.1 eV, so beside a steep edge they take in its tail.", "The rest of the states lies in shells that aren't named, such as most elements' outer s, or in no orbital, as between the atoms. Most metals' empty p shells aren't projected on, so their neighbours' counts and shares take in part of that weight.", "The d shell of Sc is wide enough to take in part of the neighbours' states, so its weight in the filled states and at the Fermi level can be too high.", "These states are calculated without spin–orbit coupling, which would split In 5p."], "structure": {"cell": {"a": 7.336, "b": 4.263, "c": 10.171}, "sites": [["Sc", "2a", 0, 0, 0], ["Sc", "2b", 0.5, 0, 0.143], ["Rh", "2a", 0, 0, 0.2811], ["Cu", "2b", 0.5, 0, 0.8595], ["In", "4c", 0.2054, 0, 0.7081], ["In", "4c", 0.3006, 0, 0.4322]], "relaxed_in": "r²SCAN", "starting_structure": "a calculated one from the Open Quantum Materials Database"}, "values": {"filled_shells": {"Sc 3d": {"electrons_per_atom": 1.8, "centre_eV": -1.71, "lower_mark_eV": -5.2, "upper_mark_eV": -0.2}, "Rh 4d": {"electrons_per_atom": 8.5, "centre_eV": -2.4, "lower_mark_eV": -3.8, "upper_mark_eV": -1.1}, "Cu 3d": {"electrons_per_atom": 9.7, "centre_eV": -3.49, "lower_mark_eV": -4.1, "upper_mark_eV": -2.8}, "In 5s": {"electrons_per_atom": 1.1, "centre_eV": -6.16, "lower_mark_eV": -8.7, "upper_mark_eV": -2.1}, "In 5p": {"electrons_per_atom": 2.4, "centre_eV": -3.08, "lower_mark_eV": -7.0, "upper_mark_eV": -0.6}}, "states_at_the_fermi_level_per_eV_per_atom": 0.41, "mean_states_per_eV_per_atom_in_ranges_from_the_fermi_level": {"−1.5 to 0 eV": 0.56, "−0.3 to 0 eV": 0.49, "0 to 0.3 eV": 0.39, "0 to 1.5 eV": 0.63}, "shares_at_the_fermi_level_percent": {"Sc 3d": 48, "In 5p": 31, "Rh 4d": 9, "In 5s": 3, "Cu 3d": 2, "the rest": 7}, "states_at_the_fermi_level_per_eV_per_atom_of_its_element": {"Sc 3d": 0.79, "Rh 4d": 0.29, "Cu 3d": 0.066, "In 5s": 0.026, "In 5p": 0.25}}, "ground_state": {"method": "r²SCAN", "program": "our DFT code", "energy_above_hull_meV_per_atom": 43, "magnetic_order": "none"}, "notes_on_the_results": {"notes": ["Within 1.5 eV of the Fermi level the density of states, per eV and atom and averaged over about 0.1 eV, is highest (1.23) at +1.30 eV. Within 1.5 eV of the Fermi level it is lowest (0.38) at +0.10 eV."]}, "run_times": {"this_property": ["Our DFT code, r²SCAN single point with density of states (8 atoms, 405 k-points, 2,601-point k-mesh for the density of states): 46 s on 16 vCPUs (AMD EPYC)."]}}